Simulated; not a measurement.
{"formula": "SrGd2Al2O7", "space_group": "I4/mmm", "property": "dielectric response", "method": {"name": "r²SCAN finite displacements for the vibrations and the Born charges, by forces and Berry phases, and HSE06 perturbation theory for the electronic permittivity, at 0 K, in its magnetic order and averaged over that order's domains", "program": "dft", "known_error": "In our tests of this method on magnetic insulators in which HSE06 gave a value, most of them with a U, the electronic permittivity was typically 5% from the measured one (12 crystals, whose mean errors reached 10%), and the static one typically 7% (15, many measured at room temperature, whose mean errors reached 21%)."}, "notes": ["The indices and the reflectance, at normal incidence, hold well below the gap and above the vibrations, and the polarisability is by Clausius and Mossotti's relation. A single permittivity is a mean over directions, and the single index and the reflectance follow from the mean electronic permittivity. The principal indices are listed lowest first, and the birefringence is their spread.", "Tensors have x along a and y in the plane of a and b, and a Born tensor is that of the atom at its site's listed position, with a row for each direction of the field. An element's sites are numbered in the structure's order.", "The listed frequencies are harmonic, at Γ and transverse, with each degenerate set given once. Stability away from Γ wasn't calculated.", "The remaining notes are on the crystal's structure and ground state.", "The gap in r²SCAN is typically 20 to 30% too narrow, by our tests.", "r²SCAN can choose the wrong magnetic order, or give one to a crystal that really has none."], "caution": "Some of these results are doubtful; see the notes after them.", "structure": {"cell": {"a": 3.707, "c": 19.732}, "sites": [["Sr", "2a", 0, 0, 0], ["Gd", "4e", 0, 0, 0.1815], ["Al", "4e", 0, 0, 0.4053], ["O", "2b", 0, 0, 0.5], ["O", "4e", 0, 0, 0.2964], ["O", "8g", 0, 0.5, 0.104]], "relaxed_in": "r²SCAN", "starting_structure": "a calculated one from the Materials Project"}, "values": {"static_permittivity": 21.4, "electronic_permittivity": 3.82, "ionic_permittivity": 17.5, "refractive_index": 1.95, "principal_refractive_indices": [1.952, 1.952, 1.957], "birefringence": 0.005, "reflectance_below_the_gap": 0.104, "electronic_polarisability_Å3_per_formula_unit": 15.7, "static_permittivity_tensor": [[22.1, 0, 0], [0, 22.1, 0], [0, 0, 19.9]], "electronic_permittivity_tensor": [[3.81, 0, 0], [0, 3.81, 0], [0, 0, 3.83]], "born_charges_e": [{"site": "Sr", "mean": 2.78, "tensor": [[2.62, 0, 0], [0, 2.62, 0], [0, 0, 3.12]]}, {"site": "Gd", "mean": 3.7, "tensor": [[3.74, 0, 0], [0, 3.74, 0], [0, 0, 3.61]]}, {"site": "Al", "mean": 3.03, "tensor": [[2.93, 0, 0], [0, 2.93, 0], [0, 0, 3.25]]}, {"site": "O1", "mean": -2.35, "tensor": [[-2.0, 0, 0], [0, -2.0, 0], [0, 0, -3.05]]}, {"site": "O2", "mean": -2.37, "tensor": [[-2.28, 0, 0], [0, -2.28, 0], [0, 0, -2.56]]}, {"site": "O3", "mean": -2.29, "tensor": [[-2.39, 0, 0], [0, -2.31, 0], [0, 0, -2.17]]}], "infrared_active_frequencies_cm-1": [110, 157, 171, 228, 276, 349, 359, 459, 602, 714, 715], "permittivity_that_each_adds": [1.38, 2.11, 8.76, 0.46, 0.08, 2.73, 0.0, 1.73, 0.0, 0.06, 0.24], "other_optical_frequencies_cm-1": [81, 190, 216, 323, 325, 346, 357, 453, 472, 635, 714], "highest_polar_longitudinal_frequency_cm-1": 786}, "ground_state": {"method": "r²SCAN", "program": "dft", "energy_above_hull_meV_per_atom": 0, "magnetic_order": "antiferromagnetic"}, "notes_on_the_results": {"notes": ["Those differ slightly, which adds to the error of any difference between the runs, and can by itself fail a check.", "Perturbation theory here doesn't take r²SCAN with spin, so the electronic permittivity is HSE06's, on the same structure. The field's k-mesh was a little too coarse. So HSE06's response is corrected by half of the change that PBEsol shows from that mesh to a converged one, since HSE06's electronic permittivity changed by about that share in our tests. Uncorrected, the mean electronic permittivity is 3.80.", "Of the 17.5 that the ions add to the mean permittivity, 8.76 comes from the vibration at 171 cm⁻¹ (kinetic energy 65% O and 24% Sr), 2.73 from that at 349 cm⁻¹ (54% O and 31% Al) and 2.11 from that at 157 cm⁻¹ (72% Sr, 14% Gd and 11% O). The lowest vibration that adds 0.1 or more is at 110 cm⁻¹ (56% Sr and 34% Gd), and adds 1.38. The polar vibrations' mean frequency, weighted by what each adds and taken over inverse squares, is 180 cm⁻¹.", "The lowest optical vibration's kinetic energy is 93% Gd, and the highest one's 86% O and 14% Al.", "The structure's symmetry forbids piezoelectricity.", "For comparison, the crystal was relaxed again and calculated wholly in PBEsol. Its volume there is 1.0% smaller. Its gap on the k-mesh is then 3.03 eV. That gives a mean electronic permittivity of 4.42 and a static one of 23.9, with the lowest vibration at 76 cm⁻¹. That relaxation, and any run in PBEsol with phonons or Berry phases, count in this record's times, but not in its values."]}, "run_times": {"this_property": ["r²SCAN finite-difference Γ-point phonons with their ground state (24 atoms, 36 k-points, spin-polarised): 2.1 min on 16 vCPUs (AMD EPYC).", "r²SCAN single point with Berry-phase polarisation, 17 runs (24 atoms, 5×5×5 k-mesh, spin-polarised): 9 to 49 s each on 16 vCPUs (AMD EPYC), summing to 8.6 min.", "HSE06 single point (24 atoms, 15 k-points, spin-polarised): 19 s on 16 vCPUs (AMD EPYC).", "HSE06 DFPT permittivity and Born charges with their ground state (24 atoms, 15 k-points, spin-polarised): 10 min on 32 vCPUs (AMD EPYC).", "PBEsol single point (24 atoms, 36 k-points, spin-polarised): 15 s on 4 vCPUs (AMD EPYC).", "PBEsol single point (24 atoms, 189 k-points, spin-polarised): 19 s on 16 vCPUs (AMD EPYC).", "PBEsol single point (24 atoms, 144 k-points, spin-polarised): 13 s on 16 vCPUs (AMD EPYC).", "PBEsol single point with band energies, 2 runs (24 atoms, 144 k-points, spin-polarised): 12 s (bands at 8 k-points) and 28 s (bands at 62 k-points) on 16 vCPUs (AMD EPYC).", "PBEsol DFPT permittivity and Born charges with their ground state (24 atoms, 15 k-points, spin-polarised): 41 s on 16 vCPUs (AMD EPYC).", "PBEsol DFPT permittivity and Born charges with their ground state (24 atoms, 36 k-points, further k-points of its own for the field's response, spin-polarised): 35 s on 16 vCPUs (AMD EPYC).", "PBEsol relaxation (24 atoms, 36 k-points, spin-polarised, 6 steps): 12 s on 16 vCPUs (AMD EPYC).", "PBEsol single point with band energies, 3 runs (24 atoms, 189 k-points, spin-polarised): from 12 s (bands at 8 k-points) to 22 s (bands at 74 k-points) on 16 vCPUs (AMD EPYC), summing to 48 s.", "PBEsol DFPT Γ-point phonons, permittivity and Born charges with their ground state (24 atoms, 36 k-points, further k-points of its own for the field's response, spin-polarised): 1.9 min on 16 vCPUs (AMD EPYC).", "Together these used 10 vCPU-hours."]}}